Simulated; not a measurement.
{"formula": "Ca3Pd2Au", "space_group": "P4/mmm", "property": "optical response and colour of a metal", "method": {"name": "r²SCAN", "program": "dft", "known_error": "In our tests on 21 metals, its reflectance near 633 nm missed the measured one by 4 percentage points in the median, but by 19 to 28 in copper, TiN and AuAl₂, and in an earlier test by 38 in VN."}, "notes": ["The spectrum is that of independent particles, without local fields or spin–orbit coupling. The free electrons' damping isn't calculated, but taken as 0.1 eV. The transitions between bands are smeared by 0.1 eV, and their lifetimes, which would smooth peaks and dips, are left out.", "A reflectance is a flat surface's at normal incidence, and the colour is that of its mirror reflection in daylight. They and ε are means over polarisations. The film is free-standing and has that mean ε, and the sunlight is AM1.5G. The sphere is far smaller than the wavelength, and a value for a range is a mean over photon energy.", "The lowest plasmon is taken as the first energy at which ε₁ rises through zero with an ε₂ under 2, or under 5 if that zero is sharp. The strongest peak of energy loss can lie far higher. Over 8 eV ε₁ often grazes zero, so the plasmon can be many eV wide, and another zero could have counted. Its energy hasn't been tested against measurement."], "values": {"unscreened_plasma_energy_of_free_electrons_eV": 5.07, "least_unscreened_plasma_energy_over_polarisations_eV": 4.83, "polarisation_of_plasmon_and_onset": "none, as they are those of the mean ε", "lowest_plasmon_eV": 10.56, "interband_onset_eV": null, "reflectance_percent": {"450 nm": 53, "550 nm": 60, "633 nm": 73, "650 nm": 76}, "permittivity_at_633_nm": {"ε1": -10, "ε2": 6.6}, "interband_ε2": {"0.5 eV": 16, "0.75 eV": 39, "1 eV": 52, "1.25 eV": 36, "1.5 eV": 15, "2 eV": 6.2, "3 eV": 4.5, "5 eV": 4.0}, "plasmonic_quality_−ε1/ε2_at_633_nm": 1.5, "colour_CIELAB": {"L*": 83, "a*": 6, "b*": 10, "C*": 12}, "sunlight_absorbed_by_an_opaque_piece_percent": 31, "daylight_through_a_10_nm_film_percent": 49, "width_of_hyperbolic_range_eV": 0.0, "absorption_of_a_small_sphere_in_water_um2_per_um3": {"400 to 700 nm": 39, "700 to 1350 nm": 3.3}, "mean_interband_ε2_from_800_to_2500_nm": 35}, "structure": {"cell": {"a": 3.55, "c": 10.561}, "sites": [["Ca", "1a", 0, 0, 0], ["Ca", "2g", 0, 0, 0.3259], ["Pd", "2h", 0.5, 0.5, 0.1624], ["Au", "1d", 0.5, 0.5, 0.5]], "relaxed_in": "r²SCAN", "starting_structure": "a calculated one from the Alexandria database"}, "ground_state": {"method": "r²SCAN", "program": "dft", "energy_above_hull_meV_per_atom": 25, "magnetic_order": "none"}, "notes_on_the_results": {"notes": ["The free electrons' plasma energy is 5.07 eV (5.2 across c and 4.8 along c). The mean ε₁ first rises through zero at 4.31 eV, but with an ε₂ of 3.2 that is too damped to count as a plasmon. With such a loss a zero counts only if its width is under a fifth of its energy, and this one's width is 2.80 eV. The lowest zero that is sharp, or has little loss, is the plasmon at 10.56 eV.", "Up to 8 eV, the mean ε₂ of the transitions between bands has local peaks of 58 at 1.1 eV and 5.0 at 6.0 eV. It is already over 1 at 0.3 eV, the lowest energy that is looked at, so no onset is given. A clear window, in which it stays under 1 just above the plasmon, is looked for only where the plasmon lies under 5 eV.", "At 633 nm, depending on the polarisation, it reflects 72% across c and 75% along c, a contrast of 3 points.", "Between 0.5 and 5 eV, a small sphere of it in water absorbs with its most prominent peak at 4.04 eV, where its cross-section for each volume is 72 μm² per μm³ and ε is −0.84 + 3.9i for the polarisation that absorbs most. The sphere's plasmon needs ε₁ near −3.5 and a small ε₂.", "From 0.83 eV to 1.04 eV, ε₁ is negative for one polarisation and positive for another, and that is the widest of several such stretches. But to count as hyperbolic it has to be larger in size than ε₂ in both, and no such range is 0.05 eV wide. Within that stretch it comes nearest at 0.91 eV, where ε is −8.9 + 46i across c and 8.7 + 43i along c."]}, "run_times": {"this_property": ["r²SCAN single point with independent-particle optics (6 atoms, 432 k-points, 108 bands, k·p interpolation between the k-points): 58 s on 4 vCPUs (Intel Xeon)."]}}